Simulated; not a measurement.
{"material": "amorphous SiO₂/largely crystalline HfO₂ with an oxide layer of 75% Sr and 25% B", "family": "dipole layers between amorphous silica and largely crystalline hafnia", "design": {"dopant": "B", "codopant": "Sr", "share": 75}, "added_cations_1e14_per_cm2": {"B": 1.81, "Sr": 5.44}, "method": "Learned potentials made this structure. NEP89 quenched the two films, and PET-MAD relaxed them, and then, with every mass set to 25 u, melted the middle of the stack at 5000 K, held it at 3200 K for 4.5 ps, cooled it to 1400 K in 9 ps and then to 100 K, and relaxed it. r²SCAN at 500 eV (PAW, Γ point, dipole correction) then relaxed it for up to 12 steps, towards 0.12 eV/Å. Atoms tagged 0 stayed where the potentials put them, and those tagged 2 moved as one body. The undoped stacks' and crystalline oxides' values were calculated beforehand in the DFT code, with the same PAW files. A threshold shift is the vacuum step of a blank, which is the same stack with a layer of HfO₂, less this stack's.", "check_against_measurements": "This method missed its check: for six elements, differences between mean shifts were 0.32 V off, where 0.25 was allowed and predicting no change gives 0.44. That supports a large change's direction, and not its size. The other quantities are unchecked. No measured shift was compared for B. Measured with Sr alone, in other stacks: the most negative of five caps of unknown dose (Kirsch et al., Applied Physics Letters, 2008), whose shifts were 0.25 to 0.6 V in size (Sivasubramani et al., VLSI Symposium 2007).", "limits": "There is no silicon channel, gate metal or fixed charge, and the layer was put at the interface by hand. The potentials have no explicit long-range electrostatics. PET-MAD's energies favour large dipoles more than r²SCAN's do, so it probably exaggerates differences between layers. The slab's free faces can set its gap. The melt's height is fixed by an assumed volume for each oxide, which the added thickness mostly repeats.", "note": "This is one small glass. Its step scatters from glass to glass by 0.6 to 1.2 V, depending on the layer, so only the mean of many is a prediction. A state's shares are as the DFT code divides it among the atoms, and another division would give other shares.", "zero_of_the_shifts": "The blank only adds HfO₂ to HfO₂, which should shift nothing, yet its vacuum step lies 0.26 ± 0.05 V from that of the stack with no layer, for an unknown cause. So the zero of these shifts is unsure by about that much, and those from the blank were mostly more negative than the measured ones.", "threshold_shift_of_all_cells_V": {"mean": -0.932, "standard_error": 0.089, "cells": 127, "mean_from_the_stack_with_no_layer": -0.661}, "r2SCAN": {"vacuum_step_hafnia_less_silica_eV": -1.407, "slab_gap_eV": 4.44, "highest_filled_state_shares": {"O": 0.93, "Si": 0.0, "Hf": 0.04, "Sr": 0.02, "B": 0.0}, "lowest_empty_state_shares": {"O": 0.4, "Si": 0.0, "Hf": 0.59, "Sr": 0.0, "B": 0.0}, "threshold_shift_V": -0.489, "largest_force_left_eV_per_angstrom": 1.017, "dopants": {"B": {"effective_coordination_number": 2.94, "oxygen_bond_angstrom": 1.376, "share_of_its_oxygens_on_Si": 0.2, "share_of_its_oxygens_on_Hf": 0.6}, "Sr": {"effective_coordination_number": 4.85, "oxygen_bond_angstrom": 2.545, "share_of_its_oxygens_on_Si": 0.58, "share_of_its_oxygens_on_Hf": 0.46}}, "Si_O_Si_bridges": 43, "oxygens_on_one_Si": 11, "O_O_bonds": 0}, "structure_from_the_learned_potentials": {"cell_angstrom": [10.5, 10.5, 29.0], "elements": "O O O O Si Si O Si Si Si Si O O Si O O O O Si O O O Si O O O Si Si O Si Si Si Si O O O O Si O O O Si O Si O O O O Si O O O O O O Si Si O Si O O O O O Si O O O O Si O O Hf O O O O O O O O O O O O O O Hf O Hf O Hf O O Hf O O O O O Hf Hf O Hf O O O O O Hf O Hf Hf Hf O Hf O Hf O Hf O O O O O O Hf Hf Hf O Hf O O O Hf Hf Hf O O O O Hf Hf O O O O Sr O B O Sr O Sr Sr O B Sr O O Sr", "tags": "11100110101111110100100100100100010101110111101110000011010011101010010111211112112221122211221212112121222222211222121212121112221211212112111211111111111111111", "positions_angstrom": [[1.466, 2.814, 10.161], [10.056, 8.831, 12.144], [9.727, 3.398, 15.333], [1.158, 9.436, 7.321], [10.282, 9.322, 8.127], [9.226, 7.551, 12.69], [5.027, 10.163, 10.429], [3.871, 9.848, 6.635], [8.572, 3.864, 16.333], [7.702, 5.45, 6.587], [3.833, 0.176, 9.503], [10.281, 6.467, 13.356], [1.05, 5.087, 11.344], [8.298, 9.502, 14.9], [6.068, 7.785, 11.031], [8.566, 6.68, 11.485], [6.388, 6.367, 6.388], [0.461, 0.884, 11.747], [8.786, 3.986, 8.98], [4.925, 8.612, 6.465], [10.306, 4.519, 9.076], [4.45, 1.598, 8.957], [5.206, 7.167, 7.148], [8.509, 0.253, 11.266], [5.641, 7.363, 8.713], [8.546, 9.056, 5.547], [3.728, 7.133, 12.401], [4.771, 2.083, 7.443], [7.656, 3.997, 5.852], [1.206, 4.386, 9.839], [1.164, 9.407, 5.709], [3.706, 4.853, 8.043], [9.131, 0.048, 5.95], [4.816, 4.935, 9.211], [3.899, 6.18, 7.108], [8.35, 4.001, 10.575], [9.299, 10.493, 7.58], [7.734, 5.27, 11.549], [4.065, 8.74, 12.459], [1.791, 4.908, 13.93], [9.624, 7.906, 7.667], [10.013, 10.134, 11.18], [2.115, 7.167, 12.639], [7.433, 0.533, 12.488], [6.331, 9.884, 12.64], [0.422, 7.996, 5.301], [2.463, 0.391, 10.284], [6.267, 5.381, 10.943], [5.339, 6.491, 10.099], [3.931, 3.467, 7.212], [6.352, 2.299, 7.311], [4.395, 0.877, 6.4], [0.125, 0.099, 5.244], [2.744, 9.601, 5.45], [6.893, 2.012, 12.356], [1.893, 1.604, 11.202], [9.46, 7.758, 6.031], [8.311, 0.348, 13.889], [7.792, 2.586, 6.658], [8.871, 6.288, 5.811], [8.286, 8.087, 13.923], [7.695, 4.748, 13.052], [3.868, 6.602, 10.848], [8.246, 1.367, 5.668], [5.385, 9.094, 11.597], [8.867, 2.793, 7.869], [2.961, 2.135, 12.228], [2.251, 5.004, 8.742], [7.91, 5.144, 8.192], [1.204, 5.874, 12.767], [3.472, 9.816, 8.223], [10.412, 9.592, 9.713], [2.015, 2.36, 18.559], [2.305, 9.781, 16.29], [1.529, 9.441, 23.754], [6.07, 7.632, 17.967], [8.612, 7.737, 18.043], [4.531, 6.244, 13.43], [3.248, 5.837, 19.996], [6.772, 5.942, 23.756], [3.295, 9.414, 20.084], [3.556, 4.464, 15.493], [1.844, 7.69, 21.937], [9.587, 9.446, 23.704], [9.584, 5.95, 23.711], [8.526, 0.666, 18.098], [0.519, 2.385, 20.003], [5.624, 0.693, 23.325], [4.374, 4.2, 21.744], [8.216, 5.946, 22.234], [5.847, 9.422, 19.71], [4.66, 7.72, 19.603], [4.374, 0.693, 21.739], [7.1, 4.195, 21.941], [7.25, 6.056, 18.387], [7.099, 0.694, 21.94], [0.785, 7.671, 17.992], [4.33, 5.953, 23.702], [8.499, 5.864, 19.98], [1.049, 4.147, 18.262], [5.628, 4.194, 23.328], [4.72, 0.632, 19.673], [7.098, 7.694, 21.943], [4.764, 4.233, 19.654], [1.847, 0.693, 21.936], [9.626, 0.694, 21.75], [9.586, 2.444, 23.705], [6.773, 9.444, 23.756], [1.845, 4.197, 21.931], [2.962, 9.442, 22.22], [4.331, 9.445, 23.693], [9.863, 0.67, 19.623], [2.055, 9.424, 18.213], [0.382, 0.692, 23.331], [9.625, 4.197, 21.751], [5.624, 7.694, 23.329], [0.784, 0.803, 18.051], [0.382, 4.193, 23.332], [0.51, 5.991, 19.828], [0.379, 7.691, 23.335], [0.53, 9.463, 19.755], [1.528, 5.939, 23.755], [8.483, 9.428, 20.037], [1.529, 2.446, 23.748], [5.788, 6.011, 19.919], [3.277, 2.546, 20.106], [7.223, 2.349, 18.339], [2.965, 5.944, 22.223], [8.214, 9.444, 22.233], [4.331, 2.445, 23.693], [10.007, 4.14, 19.673], [6.773, 2.444, 23.752], [5.992, 0.69, 17.919], [3.36, 0.677, 18.251], [8.216, 2.444, 22.231], [9.919, 7.761, 19.618], [2.963, 2.446, 22.218], [5.768, 2.41, 19.821], [8.462, 2.447, 20.078], [9.627, 7.691, 21.75], [3.568, 4.145, 17.884], [1.98, 6.02, 18.351], [7.281, 9.443, 18.177], [4.374, 7.693, 21.741], [9.735, 9.465, 15.584], [7.084, 9.495, 15.972], [1.753, 5.855, 16.16], [10.062, 7.09, 15.938], [6.271, 4.272, 18.212], [2.338, 5.147, 15.181], [2.66, 2.481, 16.466], [9.163, 2.914, 13.046], [8.067, 5.462, 16.338], [4.469, 0.224, 16.014], [5.999, 5.183, 14.829], [8.927, 3.743, 17.961], [3.292, 3.665, 16.602], [4.996, 3.131, 11.18], [7.276, 2.872, 16.249], [3.303, 7.688, 18.132], [0.599, 0.902, 15.668]]}, "structure_after_r2SCAN": {"cell_angstrom": [10.5, 10.5, 29.0], "elements": "O O O O Si Si O Si Si Si Si O O Si O O O O Si O O O Si O O O Si Si O Si Si Si Si O O O O Si O O O Si O Si O O O O Si O O O O O O Si Si O Si O O O O O Si O O O O Si O O Hf O O O O O O O O O O O O O O Hf O Hf O Hf O O Hf O O O O O Hf Hf O Hf O O O O O Hf O Hf Hf Hf O Hf O Hf O Hf O O O O O O Hf Hf Hf O Hf O O O Hf Hf Hf O O O O Hf Hf O O O O Sr O B O Sr O Sr Sr O B Sr O O Sr", "tags": "11100110101111110100100100100100010101110111101110000011010011101010010111211112112221122211221212112121222222211222121212121112221211212112111211111111111111111", "positions_angstrom": [[1.487, 2.758, 10.242], [10.23, 8.643, 12.018], [10.295, 3.622, 14.939], [1.158, 9.436, 7.321], [10.282, 9.322, 8.127], [9.448, 7.304, 12.457], [5.057, 10.064, 10.42], [3.871, 9.848, 6.635], [9.114, 3.598, 16.021], [7.702, 5.45, 6.587], [3.9, 0.181, 9.499], [10.462, 6.209, 13.176], [1.196, 5.128, 11.194], [8.751, 9.12, 14.679], [6.12, 7.693, 11.018], [8.695, 6.48, 11.298], [6.388, 6.367, 6.388], [0.544, 0.762, 11.828], [8.786, 3.986, 8.98], [4.925, 8.612, 6.465], [10.32, 4.458, 9.075], [4.45, 1.598, 8.957], [5.206, 7.167, 7.148], [8.6, 0.173, 11.32], [5.641, 7.363, 8.713], [8.546, 9.056, 5.547], [3.867, 7.06, 12.468], [4.771, 2.083, 7.443], [7.656, 3.997, 5.852], [1.243, 4.313, 9.781], [1.164, 9.407, 5.709], [3.706, 4.853, 8.043], [9.131, 0.048, 5.95], [4.834, 4.996, 9.173], [3.899, 6.18, 7.108], [8.357, 3.903, 10.562], [9.299, 10.493, 7.58], [7.736, 5.157, 11.5], [4.231, 8.647, 12.556], [2.25, 4.643, 13.548], [9.624, 7.906, 7.667], [10.101, 10.048, 11.194], [2.258, 7.126, 12.791], [7.562, 0.395, 12.591], [6.43, 9.761, 12.657], [0.422, 7.996, 5.301], [2.563, 0.38, 10.351], [6.254, 5.304, 10.969], [5.34, 6.393, 10.056], [3.931, 3.467, 7.212], [6.352, 2.299, 7.311], [4.395, 0.877, 6.4], [0.125, 0.099, 5.244], [2.744, 9.601, 5.45], [6.988, 1.862, 12.685], [1.953, 1.551, 11.272], [9.46, 7.758, 6.031], [8.557, 0.05, 13.88], [7.792, 2.586, 6.658], [8.871, 6.288, 5.811], [8.451, 7.8, 13.647], [7.712, 4.71, 13.025], [3.908, 6.536, 10.919], [8.246, 1.367, 5.668], [5.474, 9.024, 11.572], [8.867, 2.793, 7.869], [2.904, 2.033, 12.419], [2.251, 5.004, 8.742], [7.91, 5.144, 8.192], [1.448, 5.749, 12.638], [3.472, 9.816, 8.223], [10.461, 9.615, 9.693], [2.687, 1.742, 18.126], [3.053, 9.172, 15.885], [2.275, 8.854, 23.375], [6.738, 7.022, 17.647], [9.291, 7.152, 17.728], [4.688, 6.096, 13.435], [3.973, 5.262, 19.607], [7.518, 5.356, 23.378], [4.007, 8.817, 19.693], [4.023, 3.891, 14.945], [2.59, 7.104, 21.559], [10.333, 8.859, 23.326], [10.33, 5.363, 23.333], [9.191, 0.052, 17.758], [1.24, 1.783, 19.586], [6.37, 0.106, 22.947], [5.12, 3.613, 21.365], [8.962, 5.359, 21.856], [6.549, 8.84, 19.398], [5.354, 7.111, 19.233], [5.12, 0.106, 21.36], [7.846, 3.608, 21.562], [7.947, 5.434, 18.149], [7.845, 0.107, 21.562], [1.474, 7.109, 17.625], [5.076, 5.366, 23.324], [9.25, 5.327, 19.699], [1.758, 3.55, 17.862], [6.374, 3.608, 22.95], [5.408, 0.059, 19.295], [7.844, 7.108, 21.565], [5.441, 3.63, 19.275], [2.593, 0.106, 21.558], [10.372, 0.108, 21.372], [10.332, 1.857, 23.327], [7.519, 8.858, 23.378], [2.591, 3.61, 21.553], [3.708, 8.855, 21.842], [5.077, 8.859, 23.315], [10.586, 0.089, 19.214], [2.766, 8.833, 17.821], [1.128, 0.106, 22.953], [10.371, 3.61, 21.373], [6.37, 7.107, 22.951], [1.446, 0.227, 17.551], [1.128, 3.606, 22.954], [1.252, 5.414, 19.445], [1.125, 7.105, 22.957], [1.259, 8.911, 19.359], [2.274, 5.352, 23.376], [9.219, 8.84, 19.689], [2.275, 1.86, 23.37], [6.494, 5.397, 19.608], [3.977, 1.984, 19.671], [7.923, 1.763, 17.989], [3.711, 5.357, 21.845], [8.96, 8.858, 21.854], [5.077, 1.858, 23.314], [10.743, 3.593, 19.295], [7.519, 1.857, 23.374], [6.677, 0.128, 17.59], [4.037, 0.08, 17.87], [8.962, 1.857, 21.853], [10.644, 7.186, 19.263], [3.709, 1.859, 21.84], [6.476, 1.815, 19.491], [9.207, 1.907, 19.645], [10.373, 7.104, 21.372], [4.268, 3.729, 17.374], [2.694, 5.441, 17.962], [7.956, 8.853, 17.923], [5.12, 7.106, 21.362], [10.254, 8.946, 15.175], [7.593, 8.871, 15.778], [2.397, 5.393, 15.823], [10.629, 6.525, 15.678], [6.935, 3.653, 17.884], [2.888, 4.73, 14.78], [3.494, 1.895, 16.067], [9.274, 2.863, 12.934], [8.397, 5.086, 16.057], [5.209, -0.284, 15.648], [6.586, 6.188, 14.882], [9.558, 3.592, 17.634], [3.969, 3.15, 16.142], [4.905, 3.548, 12.465], [8.159, 2.319, 15.964], [4.004, 7.102, 17.742], [1.463, 0.168, 15.036]]}, "run_times": ["melt and quench of 2 cells with the learned potential PET-MAD, 64 runs (161 atoms): 2,542 to 6,473 s each on 4 vCPUs (AMD EPYC, Intel Xeon).", "r²SCAN relaxation, 127 runs (161 atoms): 115 to 875 s each on 16 vCPUs (AMD EPYC, Intel Xeon).", "HSE06 single point, 4 runs (161 atoms): 391 to 465 s each on 16 vCPUs (AMD EPYC)."]}